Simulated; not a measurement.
{"formula": "RbRhF4", "space_group": "C2/c", "property": "refractive index and optical absorption", "method": {"name": "r²SCAN by independent particles, moved to HSE06's gap, without excitons, local fields, phonons or spin–orbit coupling", "program": "dft"}, "notes": ["If this gap lies between the filled and the empty d levels of Rh, excitations within that shell can absorb light far below it.", "The onsets share the error of HSE06's gap. In our tests on 13 compounds of Ru, Rh or Os without moments, to which it gave under 2.3 eV, HSE06's gap was always wider than the measured one, by 0.35 eV on average.", "Coordinates of k are in the reciprocal axes of the conventional cell.", "The remaining notes are on the crystal's structure and ground state.", "In our tests on compounds of Rh, Ir, Pd, Pt or Au with oxygen or a halogen, the gap in r²SCAN was typically 30 to 50% narrower than HSE06's, which may itself be too wide."], "caution": "Some of these results are doubtful; see the notes after them.", "structure": {"cell": {"a": 13.975, "b": 5.249, "c": 5.223, "beta": 109.83}, "sites": [["Rb", "4e", 0, 0.2315, 0.25], ["Rh", "4c", 0.25, 0.25, 0], ["F", "8f", 0.103, 0.3108, 0.8365], ["F", "8f", 0.2158, 0.0797, 0.2986]], "relaxed_in": "r²SCAN", "starting_structure": "a calculated one from the Alexandria database"}, "values": {"refractive_index_at_long_wavelengths": 1.73, "electronic_permittivity": 3.01, "refractive_index_at_589_nm": 1.8, "refractive_index_at_589_nm_by_polarisation": {"perpendicular to the bc plane": 1.7, "along c": 1.84, "along b": 1.85}, "birefringence_at_long_wavelengths": 0.098, "birefringence_at_589_nm": 0.156, "abbe_number": 13, "onset_of_direct_absorption_at_1_per_μm_eV": 3.11, "onset_above_band_gap_eV": 0.11, "onset_of_direct_absorption_at_10_per_μm_eV": 3.71, "direct_absorption_at_589_nm_per_μm": 0, "efficiency_of_an_ideal_solar_cell_0.5_μm_thick_by_direct_absorption_percent": 3.3}, "ground_state": {"method": "r²SCAN", "program": "dft", "energy_above_hull_meV_per_atom": 1, "magnetic_order": "none"}, "notes_on_the_results": {"notes": ["The shift to HSE06's gap, of 1.75 eV, is probably set by d or f levels. It would then be false for the other transitions, and this spectrum far from the real one.", "Every transition is moved up by 1.75 eV, which makes the least direct gap 3.04 eV, as in HSE06. The band gap in HSE06 is 3.01 eV, and without phonons nothing is absorbed between the two.", "The transition across r²SCAN's least direct gap, at the zone-boundary point k = (1, 0, 0), is forbidden or nearly so: its Kane energy 2|p|²/m is under 0.01 eV. No transition at that point up to 3.0 eV higher has a mean Kane energy of 1 eV.", "Some polarisation reaches 1 per μm at 3.09 eV, and at 6.25 eV all of them do, a spread of 3.16 eV. The first polarisation lies along b and the last perpendicular to the bc plane, 90° apart.", "Up to 10 eV, the mean ε₂, smoothed by 0.1 eV, has peaks of 2.9 at 3.8 eV, 3.4 at 8.1 eV and 3.5 at 9.1 eV.", "Sunlight (AM1.5G) offers 1.8 mA/cm² above the band gap of 3.01 eV, of which a film 500 nm thick on a mirror, with no reflection at its front, absorbs 1.3. With only the radiative loss of a perfect absorber with that gap, a film's efficiency would be 3.3%. That is as uncertain as the absorption near the edge.", "The shift exceeds the gap that it corrects, so the strength of the absorption near the edge is uncertain."], "on_the_method": {"known_error": "In our test on pyrite, in which so large a shift was set by d levels, this method put the edge of absorption over 1 eV too high."}}, "run_times": {"this_property": ["HSE06 single point with band energies (12 atoms, 75 k-points, bands at 6 k-points): 38 s on 16 vCPUs (Intel Xeon).", "r²SCAN single point with independent-particle optics (12 atoms, 96 k-points, 24-point k-mesh for the optics, 103 bands, k·p interpolation between the k-points): 52 s on 4 vCPUs (Intel Xeon).", "r²SCAN single point with independent-particle optics (12 atoms, 96 k-points, 1 k-point for the optics, 27 empty bands): 28 s on 4 vCPUs (Intel Xeon).", "Together these used 15 vCPU-minutes."]}}